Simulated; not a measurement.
{"formula": "BiTaO4", "space_group": "Pnna", "property": "the gap and the moments in a hybrid functional", "method": {"name": "a hybrid functional, starting from the crystal as relaxed in r²SCAN", "program": "dft", "settings": {"hybrid": "r2SCANh"}, "run_in": "r²SCANh", "as_run": ["The DFT code calculated the crystal as relaxed in r²SCAN, with no atom moved, in r²SCANh, which has 10% exact exchange at every range, with the rest of exchange and correlation from r²SCAN."], "in_general": "Bands and any moments are made self-consistent in the hybrid from the ground state's magnetic order, with atoms held and without spin–orbit coupling. The less a crystal screens, the more exact exchange it needs. In our tests against 125 nonmagnetic solids' measured gaps, HSE06 was mostly nearer where PBE0 gave under 5 eV, which averaged 0.5 too wide. PBE0 was nearer above. Beyond 6.5 eV both fell short. The DFT code gives the levels and the moments, and our own scripts find the band edges among them.", "caveats": ["Spin–orbit coupling, which is left out, may narrow this gap. In our tests on 266 insulators with bismuth, pooled over methods from PBE and r²SCAN to hybrids and G₀W₀, it took 0.45 eV off the gap in the median, and up to 1.7."]}, "notes": ["The DFT code calculated the crystal as relaxed in r²SCAN, with no atom moved, in r²SCANh, which has 10% exact exchange at every range, with the rest of exchange and correlation from r²SCAN."], "values": {"band_gap_by_r²SCANh_in_eV": 4.32}, "structure": {"cell": {"a": 5.66, "b": 11.8, "c": 4.984}, "sites": [["Bi", "4c", 0.25, 0, 0.2209], ["Ta", "4d", 0.6363, 0.25, 0.25], ["O", "8e", 0.0848, 0.0977, 0.9123], ["O", "8e", 0.1435, 0.6959, 0.0059]], "relaxed_in": "r²SCAN", "starting_structure": "a measured one from the Crystallography Open Database"}, "notes_on_the_results": {"notes": ["Band gap (r²SCANh): 4.32 eV, indirect, from Γ to a point near k = (0.19, 0, 0). At their nearest, the two edges' k-points lie 0.21 Å⁻¹ apart. The least direct gap is 4.34 eV, at Γ. Spin–orbit coupling, which is left out, may narrow this gap. In our tests on 266 insulators with bismuth, pooled over methods from PBE and r²SCAN to hybrids and G₀W₀, it took 0.45 eV off the gap in the median, and up to 1.7. r²SCAN's own gap is 3.54 eV, and its least direct gap is 3.57 eV. Here k is in the reciprocal axes of the conventional cell."]}, "run_times": {"this_calculation": ["r²SCANh single point with band energies (24 atoms, 18 k-points, bands at 7 k-points): 2.0 min on 16 vCPUs (Intel Xeon)."]}}